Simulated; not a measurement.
{"formula": "CsCuZrS3", "space_group": "Cmcm", "property": "an insulator's quasiparticle gap, as photoemission measures it", "method": {"name": "G₀W₀, starting from the crystal as relaxed in r²SCAN", "program": "dft", "settings": {"start": "r²SCAN"}, "as_run": ["G₀W₀ from r²SCAN, by the DFT code, on the structure that r²SCAN relaxed in the DFT code, with the screening's full dependence on frequency and without spin–orbit coupling or phonons."], "by_quantity": ["band gap, least direct gap: G₀W₀ from r²SCAN"], "in_general": "One step of many-body perturbation theory corrects a starting functional's band edges for screened exchange and correlation. Excitons, phonons and spin–orbit coupling, which usually lower absorption edges, are left out. Started from r²SCAN it averaged 0.1 eV above 24 simple solids' measured gaps, and started from HSE06 0.3, scattering by 0.2. Those tests extrapolated the basis, where this calculation takes the DFT code's correction for it, and their errors needn't hold where compact d or f levels form a band edge. The DFT code calculates the quasiparticle levels. Our own scripts extrapolate them in k-points, apply the DFT code's correction for the incomplete basis, interpolate the corrections onto the crystal's denser bands, and for heavy atoms may estimate spin–orbit coupling from its effect in r²SCAN."}, "notes": ["G₀W₀ from r²SCAN, by the DFT code, on the structure that r²SCAN relaxed in the DFT code, with the screening's full dependence on frequency and without spin–orbit coupling or phonons."], "caution": "Some of these results are doubtful; see the notes after them.", "values": {"band_gap_by_G₀W₀_from_r²SCAN_in_eV": 1.73, "least_direct_gap_by_G₀W₀_from_r²SCAN_in_eV": 1.73, "excess_of_the_least_direct_gap_over_the_band_gap_by_G₀W₀_from_r²SCAN_in_eV": 0}, "structure": {"cell": {"a": 3.786, "b": 15.514, "c": 9.86}, "sites": [["Cs", "4c", 0, 0.258, 0.25], ["Cu", "4c", 0, 0.5338, 0.25], ["Zr", "4a", 0, 0, 0], ["S", "4c", 0, 0.9459, 0.25], ["S", "8f", 0, 0.3901, 0.5521]], "relaxed_in": "r²SCAN", "starting_structure": "a calculated one from the Alexandria database"}, "notes_on_the_results": {"notes": ["Band gap by G₀W₀: 1.73 eV, direct, at Γ. Other k-points, in another valley or along a flat band, lie so near an edge in energy that whether the gap is direct is too close to tell. Taken at face value, the valence band is 0.03 eV lower at the zone-boundary point k = (0, 1, 0) than at Γ, and the conduction band is about as high at the zone-boundary point k = (0, 1, 0) as at Γ. Here k is in the reciprocal axes of the conventional cell.", "In r²SCAN, G₀W₀'s two edge states lie 0.87 eV apart. With bare exact exchange in place of r²SCAN's exchange and correlation they would lie 9.7 eV apart, so screening takes back 8.0 eV. The quasiparticles' weights Z are 0.71 at the top and 0.75 at the bottom.", "Convergence: 60 k-points, with the screening and the empty bands cut off at 100 eV, give an unconverged 1.38 eV between the final edge states. Extrapolating the mesh, from 24 and 60 points, changes that by 0.00 eV. The DFT code's own correction for the incomplete basis, taken from two further runs on that finer mesh, one without it and one with it and with the program's own choice of bands and screening cutoff, changes those states' separation by +0.34 eV. The numerical error is about ±0.25 eV, mostly from the basis. That error's share from the basis isn't measured for this crystal, but is taken as 40% of the correction, and at least 0.25 eV.", "The compact d levels of Cu converge very slowly with the basis in GW, so where they form a band edge, the gap rests on the DFT code's correction for that basis, and may be off by a few tenths of an eV. Spin–orbit coupling changes r²SCAN's gap by under 0.02 eV."], "on_the_method": {"caveats": ["The compact d levels of Cu converge very slowly with the basis in GW, so where they form a band edge, the gap rests on the DFT code's correction for that basis, and may be off by a few tenths of an eV.", "The numerical error is about ±0.25 eV, mostly from the basis. That error's share from the basis isn't measured for this crystal, but is taken as 40% of the correction, and at least 0.25 eV."], "uncertainty_of_the_calculation": {"band gap": "0.25 eV"}}}, "run_times": {"this_calculation": ["G₀W₀@r²SCAN quasiparticle energies with their ground state, 2 runs (12 atoms, 716 bands, 100 eV screening cutoff): 23 s (24 k-points) and 75 s (60 k-points) on 16 vCPUs.", "G₀W₀@r²SCAN quasiparticle energies without the basis correction, with their ground state (12 atoms, 60 k-points, 716 bands, 100 eV screening cutoff): 2.0 min on 16 vCPUs (Intel Xeon).", "G₀W₀@r²SCAN quasiparticle energies with the basis correction, with their ground state (12 atoms, 60 k-points, 419 bands, 100 eV screening cutoff): 1.9 min on 16 vCPUs (Intel Xeon).", "r²SCAN single point with band energies (12 atoms, 80 k-points, bands at 21 k-points): 10 s on 4 vCPUs (AMD EPYC).", "r²SCAN+SOC single point with band energies (12 atoms, 81 k-points, with a search for the band edges over many further k-points): 19 s on 16 vCPUs (Intel Xeon).", "Together these used 95 vCPU-minutes."]}}